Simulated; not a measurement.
{"material": "amorphous Al₇₀Hf₁₆Si₁₄ oxide", "family": "amorphous high-κ oxides", "design": {"base": "Al", "second": "Si", "second_percent": 14, "third": "Hf", "third_percent": 16, "fourth": null, "fourth_percent": 0, "nitrogen": 0}, "nominal_atomic_percent": {"Al": 26.42, "Hf": 6.04, "O": 62.26, "Si": 5.28}, "method": "One cell of this glass, which learned potentials quenched from the melt and DFT then relaxed. One cell's values scatter about the glass's. Springs kept the hot anions from pairing. So fast a quench leaves more disorder than a real glass has, and the composition may really crystallise or unmix. VASP then calculated the cells in r²SCAN+rVV10 at one k-point, without spin. A cell counts as relaxed if no force is over 0.15 eV/Å. A learned potential proposes how the ions follow a strain or a field, and directions in which it slides are pinned. That can leave one cell's modulus a fifth too high. The moduli are Voigt's averages, an upper bound. Neighbours are counted within 1.32 times the cation's usual distance to its three nearest anions, and their means are over the cations. The mean bond length averages each kind of bond's median. The formation energy is from the elements' crystals and molecules, whose runs had their own cutoff and k-meshes, with no correction. The electrons' responses are plain r²SCAN's. The spectrum is of independent electrons on a finer mesh, with the empty bands raised by HSE06's shift. Tauc's line is fitted where α is 30,000 to 200,000 per cm, and no gap is given where it ends well below the cells' lowest transitions. The index is at 633 nm, from ε∞ in a finite field, with that spectrum's dispersion.", "check_against_measurements": {"summary": "Against measurements on dense films and bulk glasses of oxides and oxynitrides, this method's mean error, and its root-mean-square error in a change, were: density 1% low and 5% (45 cases); Young's modulus 18% low and 21% (29 cases); index 1% high and 3% (34 cases); dielectric constant κ 3% low and 37% (76 cases); Tauc gap 13% low and 23% (31 cases, and 1 with no value). Over amorphous materials of all sorts, they were 1% high and 2% for 50 bond lengths, and 1% high and 13% for 53 coordination numbers. No formation energy or thermal conductivity was compared.", "properties": {"density": {"bar": "met", "least_change_taken_as_resolved": "12%"}, "Young's modulus": {"bar": "missed, with an error in a change of 21% (23% among films), against a bar of 11% and 64% for predicting no change", "least_change_taken_as_resolved": "26%"}, "refractive index": {"bar": "missed, with an error in a change of 4.1% among films, against a bar of 3.5% and 19% for predicting no change", "least_change_taken_as_resolved": "7%"}, "dielectric constant κ": {"bar": "missed, with an error in a change of 37% (45% among films), against a bar of 15% and 90% for predicting no change", "least_change_taken_as_resolved": "57%"}, "Tauc gap": {"bar": "missed, with an error in a change of 23%, against a bar of 9% and 39% for predicting no change", "least_change_taken_as_resolved": "26%"}, "mean bond length": {"bar": "missed, with an error in a change of 2.7% among films, against a bar of 2% and 22% for predicting no change", "least_change_taken_as_resolved": "4%"}, "mean coordination number": {"bar": "missed, with an error in a change of 13% (15% among films), against a bar of 10% and 69% for predicting no change", "least_change_taken_as_resolved": "17%"}}}, "atoms_in_the_cell": {"Al": 26, "Hf": 6, "O": 61, "Si": 5}, "density_g_per_cm3": 4.324, "youngs_modulus_gpa": 146.84, "mean_coordination": 4.784, "mean_bond_length_angstrom": 1.847, "formation_energy_ev_per_atom": -3.252, "static_dielectric_constant": 10.362, "refractive_index": 1.733, "tauc_gap_ev": 6.366, "bulk_modulus_gpa": 106.933, "shear_modulus_gpa": 57.759, "electronic_dielectric_constant": 2.951, "hse06_gap_between_levels_at_gamma_ev": 5.605, "failures": [], "structure_from_the_learned_potential": {"cubic_cell_side_angstrom": 10.376, "positions_angstrom": {"Al": [[1.974, 2.057, 0.019], [4.774, 7.92, 7.844], [9.424, 8.607, 1.622], [2.235, 7.616, 2.332], [9.844, 2.361, 6.239], [6.287, 1.764, 2.688], [1.808, 1.025, 5.45], [4.717, 6.254, 0.335], [8.357, 3.467, 3.723], [1.602, 7.454, 7.813], [8.224, 7.302, 4.386], [0.095, 4.02, 8.652], [2.88, 4.652, 8.969], [5.112, 3.093, 10.347], [3.795, 1.894, 7.691], [7.798, 3.431, 0.628], [5.115, 2.544, 4.837], [0.269, 9.131, 5.838], [8.995, 0.783, 9.657], [9.654, 1.062, 1.751], [5.896, 0.327, 9.12], [1.463, 0.067, 2.879], [2.928, 8.356, 5.308], [5.021, 10.363, 6.161], [5.56, 9.836, 3.684], [2.45, 3.973, 6.134]], "Hf": [[10.3, 5.606, 5.56], [8.378, 0.305, 4.583], [7.142, 2.726, 7.653], [3.901, 8.986, 0.542], [9.984, 5.603, 1.781], [2.537, 3.23, 2.765]], "O": [[9.41, 3.786, 5.108], [4.347, 4.677, 10.022], [1.038, 4.301, 1.986], [1.124, 9.394, 7.456], [0.553, 7.468, 1.966], [9.494, 6.141, 3.719], [2.79, 7.159, 3.948], [8.012, 8.062, 2.618], [9.049, 8.782, 5.085], [5.447, 1.879, 6.464], [7.858, 6.332, 8.574], [3.434, 2.593, 0.97], [1.084, 1.303, 1.375], [8.404, 6.407, 6.02], [2.456, 6.261, 8.767], [6.619, 3.032, 3.96], [10.297, 0.606, 5.679], [5.954, 7.036, 6.982], [3.562, 5.493, 5.84], [10.33, 7.317, 8.548], [5.258, 10.338, 0.276], [1.6, 4.813, 4.554], [9.006, 7.171, 0.505], [10.112, 9.965, 2.809], [5.363, 8.602, 2.382], [6.249, 2.703, 1.268], [4.371, 9.24, 4.9], [7.53, 0.8, 8.73], [6.93, 3.649, 9.514], [2.619, 9.344, 2.156], [1.699, 9.572, 4.761], [9.068, 10.024, 0.61], [3.36, 3.583, 7.642], [8.4, 4.303, 2.086], [0.776, 4.812, 7.204], [7.101, 0.251, 2.891], [8.118, 1.752, 6.016], [9.697, 5.04, 9.917], [6.147, 6.326, 1.33], [9.0, 1.893, 3.216], [3.223, 8.032, 7.02], [3.301, 0.728, 6.428], [5.143, 1.973, 8.911], [1.873, 1.534, 3.747], [4.833, 7.658, 9.595], [6.555, 6.802, 4.015], [1.533, 3.558, 9.57], [6.846, 4.495, 6.869], [1.289, 2.537, 6.264], [8.982, 2.153, 0.441], [6.559, 10.087, 5.232], [3.5, 3.134, 4.828], [9.286, 2.939, 7.908], [3.682, 4.892, 2.989], [2.255, 9.175, 9.737], [3.372, 7.035, 1.175], [0.915, 7.392, 6.014], [4.859, 1.211, 3.574], [5.256, 9.703, 7.812], [2.643, 1.138, 8.944], [0.258, 0.762, 9.119]], "Si": [[3.106, 5.58, 4.329], [6.46, 7.374, 2.504], [7.193, 6.064, 7.105], [9.221, 6.579, 9.389], [1.546, 10.249, 8.761]]}}, "structure_relaxed_by_dft": {"cubic_cell_side_angstrom": 10.352, "positions_angstrom": {"Al": [[1.972, 2.049, 0.028], [4.765, 7.905, 7.838], [9.393, 8.593, 1.622], [2.225, 7.603, 2.325], [9.812, 2.355, 6.22], [6.27, 1.75, 2.667], [1.801, 1.018, 5.45], [4.703, 6.232, 0.339], [8.33, 3.469, 3.717], [1.603, 7.444, 7.807], [8.206, 7.272, 4.375], [0.097, 3.998, 8.632], [2.87, 4.645, 8.952], [5.111, 3.092, 10.322], [3.801, 1.889, 7.67], [7.787, 3.445, 0.62], [5.107, 2.538, 4.825], [0.261, 9.107, 5.823], [8.982, 0.792, 9.627], [9.627, 1.069, 1.747], [5.89, 0.322, 9.113], [1.456, 0.068, 2.892], [2.898, 8.314, 5.309], [5.006, 10.319, 6.147], [5.54, 9.796, 3.674], [2.431, 3.965, 6.13]], "Hf": [[10.291, 5.597, 5.532], [8.357, 0.298, 4.565], [7.11, 2.712, 7.631], [3.9, 8.97, 0.551], [9.963, 5.602, 1.75], [2.534, 3.228, 2.771]], "O": [[9.398, 3.777, 5.094], [4.338, 4.665, 9.992], [1.055, 4.316, 1.962], [1.101, 9.382, 7.438], [0.54, 7.471, 1.969], [9.481, 6.122, 3.704], [2.78, 7.136, 3.933], [7.989, 8.031, 2.615], [9.025, 8.747, 5.079], [5.432, 1.862, 6.45], [7.822, 6.303, 8.546], [3.437, 2.587, 0.972], [1.084, 1.302, 1.384], [8.392, 6.378, 6.004], [2.436, 6.256, 8.778], [6.598, 3.021, 3.944], [10.265, 0.604, 5.663], [5.932, 7.028, 6.953], [3.521, 5.505, 5.85], [10.289, 7.301, 8.492], [5.251, 10.333, 0.299], [1.603, 4.785, 4.522], [8.984, 7.174, 0.485], [10.071, 9.953, 2.82], [5.342, 8.564, 2.373], [6.248, 2.707, 1.26], [4.347, 9.2, 4.891], [7.518, 0.793, 8.705], [6.913, 3.656, 9.483], [2.611, 9.332, 2.15], [1.69, 9.553, 4.739], [9.062, 10.008, 0.604], [3.352, 3.574, 7.627], [8.385, 4.307, 2.084], [0.782, 4.797, 7.184], [7.08, 0.236, 2.876], [8.091, 1.753, 5.989], [9.673, 5.03, 9.889], [6.141, 6.281, 1.324], [8.967, 1.898, 3.202], [3.213, 8.031, 7.028], [3.289, 0.72, 6.417], [5.147, 1.97, 8.89], [1.859, 1.541, 3.751], [4.841, 7.642, 9.585], [6.534, 6.765, 4.014], [1.533, 3.542, 9.547], [6.809, 4.477, 6.828], [1.279, 2.528, 6.255], [8.964, 2.16, 0.435], [6.54, 10.05, 5.217], [3.497, 3.138, 4.827], [9.256, 2.93, 7.888], [3.708, 4.873, 2.982], [2.251, 9.144, 9.708], [3.364, 7.016, 1.177], [0.951, 7.381, 5.986], [4.841, 1.204, 3.563], [5.246, 9.678, 7.805], [2.662, 1.135, 8.929], [0.279, 0.792, 9.108]], "Si": [[3.117, 5.563, 4.32], [6.442, 7.334, 2.499], [7.165, 6.043, 7.07], [9.187, 6.566, 9.351], [1.552, 10.233, 8.736]]}}, "run_times": ["melt and quench on the learned potential PET-MAD-S 1.6 (with VASP's single points, to correct its pressure), 6 runs (98 to 101 atoms): 5,520 to 10,373 s each on 4 vCPUs (AMD EPYC).", "r²SCAN+rVV10 relaxation in VASP, 6 runs (98 to 101 atoms): 230 to 352 s each on 16 vCPUs (AMD EPYC, Intel Xeon).", "r²SCAN response to a field in VASP, 4 runs (98 to 101 atoms): 689 to 1,121 s each on 16 vCPUs (AMD EPYC, Intel Xeon).", "r²SCAN+rVV10 force constants in VASP, 4 runs (98 to 101 atoms): 440 to 737 s each on 16 vCPUs (AMD EPYC, Intel Xeon).", "r²SCAN+rVV10 elastic constants in VASP, 6 runs (98 to 101 atoms): 675 to 947 s each on 16 vCPUs (AMD EPYC, Intel Xeon).", "HSE06 levels in VASP, 4 runs (98 to 101 atoms): 120 to 183 s each on 16 vCPUs (AMD EPYC, Intel Xeon).", "r²SCAN optical spectrum in VASP, 4 runs (98 to 101 atoms): 314 to 621 s each on 16 vCPUs (AMD EPYC, Intel Xeon)."]}